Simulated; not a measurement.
{"formula": "Ca3NpHf2N6", "space_group": "C2/m", "property": "relaxed structure and formation energy", "method": {"name": "r²SCAN", "program": "dft", "known_error": "On compounds of Pa to Cm in our tests, with or without rVV10, it missed over 50 measured formation enthalpies by 0.07 to 0.08 eV per atom and 147 volumes by 2.2% on average."}, "notes": ["A learned potential took the relaxation's first steps, and DFT finished it. No distortion of lower symmetry was looked for, except any that an order of spins or orbitals brings, so the crystal may be unstable against one.", "The values with spin–orbit coupling rest on a further run, with no atom moved and the spins started along c. All the others leave it out. With Pa to Cm we haven't tested the coupling's effect on the formation energy against measurement, and it can differ much between functionals and between programs.", "The hull is built from a list of measured and predicted phases of these elements, in the same method. Most of those were relaxed by a learned potential and then loosely by DFT, which in a few left the potential's cell as it was.", "In our tests the cohesive energies of 22 transition metals missed by 0.4 eV per atom on average, and a compound carries its elements' errors in proportion.", "In our tests the cohesive energies of Th to Cm missed by up to 1 eV per atom.", "A label such as Ca1 counts that element's sites, in the structure's order.", "Our list of phases has no other structure of this formula, so none was compared.", "A partly filled 5f shell has several states in r²SCAN, and a calculation can end in one that is up to 0.1 eV per atom above the lowest, with another gap and another ranking of the magnetic orders. In our tests, r²SCAN's volumes for metals with moments on uranium, plutonium or americium ran from 6% too small to 15% too large.", "The moments on neptunium are the spins alone, without the orbital moment, which opposes the spin and is usually as large or larger. The real moments on neptunium, and their order, may be quite different, and in many such metals they vanish.", "Neptunium has no stable isotope, so this crystal is radioactive.", "r²SCAN can give a metal moments that are too large, or that the real one lacks, and can choose the wrong order."], "caution": "Some of these results are doubtful; see the notes after them.", "values": {"formation_energy_eV_per_atom": -1.701, "energy_above_hull_meV_per_atom": 18, "cohesive_energy_eV_per_atom": 6.04, "band_gap_eV": 0.0, "states_at_fermi_level_per_eV_per_atom": 0.09, "unenhanced_sommerfeld_coefficient_mJ_per_K2_per_mol_of_atoms": 0.21, "density_g_per_cm3": 8.06, "volume_Å3_per_atom": 13.71, "magnetic_order": "antiferromagnetic", "kind_of_order_is_decided_in_this_method": false, "net_moment_μB_per_formula_unit": 0.0, "formation_energy_with_spin_orbit_eV_per_atom": -1.705, "band_gap_with_spin_orbit_eV": 0.0, "states_at_fermi_level_with_spin_orbit_per_eV_per_atom": 0.1, "dimensions_of_bonding": 3, "is_polar": false, "nearest_neighbours_Å": {"Hf–N": 2.22, "Np–N": 2.34, "Ca–N": 2.42}, "neighbours": {"Ca1": "6 N (4 at 2.47 and 2 at 2.53 Å) [CaN₆ octahedron, angles 82 to 98°]", "Ca2": "6 N at 2.42 to 2.61 Å [CaN₆ octahedron, angles 81 to 97°]", "Np": "6 N at 2.34 Å, 2 Np at 3.36 Å, 4 Hf at 3.41 Å and 6 Ca (2 at 3.42 and 4 at 3.44 Å) [NpN₆ octahedron, angles 82 to 98°]", "Hf": "6 N at 2.22 to 2.27 Å, 4 Hf (2 at 3.26 and 2 at 3.36 Å), 6 Ca at 3.36 to 3.48 Å and 2 Np at 3.41 Å [HfN₆ octahedron, angles 85 to 96°]", "N1": "2 Hf at 2.27 Å, 1 Np at 2.34 Å and 3 Ca (1 at 2.42 and 2 at 2.57 Å)", "N2": "3 Hf (1 at 2.22 and 2 at 2.26 Å) and 3 Ca (2 at 2.50 and 1 at 2.53 Å)", "N3": "1 Hf at 2.24 Å, 2 Np at 2.34 Å and 3 Ca (2 at 2.47 and 1 at 2.61 Å)"}, "shortest_distances_of_other_pairs_Å": {"Ca–Ca": 3.33}, "lowest_mixture_of_other_formulas": [{"formula": "CaHfN2", "space_group": "R-3m", "share_of_atoms": 0.667, "formation_energy_eV_per_atom": -1.818, "structure_is_from": "the Materials Project"}, {"formula": "CaNpN2", "space_group": "R-3m", "share_of_atoms": 0.333, "formation_energy_eV_per_atom": -1.523, "structure_is_from": "OQMD"}], "energy_above_that_mixture_meV_per_atom": 18}, "structure": {"cell": {"a": 14.797, "b": 3.355, "c": 6.845, "beta": 104.42}, "sites": [["Ca", "2a", 0, 0, 0], ["Ca", "4i", 0.331, 0, 0.6678], ["Np", "2c", 0, 0, 0.5], ["Hf", "4i", 0.3305, 0, 0.1591], ["N", "4i", 0.1628, 0, 0.6132], ["N", "4i", 0.176, 0, 0.0654], ["N", "4i", 0.4869, 0, 0.257]], "relaxed_in": "r²SCAN", "before_relaxation": {"source": "a calculated one from the Alexandria database", "space_group": "C2/m", "cell": {"a": 14.792, "b": 3.349, "c": 6.855, "beta": 104.96}, "sites": [["Ca", "2a", 0, 0, 0], ["Ca", "4i", 0.331, 0, 0.6684], ["Np", "2c", 0, 0, 0.5], ["Hf", "4i", 0.3307, 0, 0.1585], ["N", "4i", 0.159, 0, 0.6091], ["N", "4i", 0.1758, 0, 0.0656], ["N", "4i", 0.4892, 0, 0.2637]]}}, "notes_on_the_results": {"notes": ["The states at the Fermi level are averaged over about 0.1 eV. Its bands overlap so little that this average may be what gives it most of them, so they and the Sommerfeld coefficient are only rough.", "Through its 6 N, Ca1 shares edges with 6 Ca, 2 Np and 4 Hf, and corners with 4 Np and 2 Hf. Through its 6 N, Ca2 shares edges with 6 Ca, 2 Np and 4 Hf, and corners with 1 Np and 5 Hf. Through its 6 N, Np shares edges with 6 Ca, 2 Np and 4 Hf, and corners with 6 Ca. Through its 6 N, Hf shares edges with 6 Ca, 2 Np and 4 Hf, and corners with 6 Ca.", "The formation energy is relative to fcc Ca, α-Np, hcp Hf and N₂ molecules.", "The magnetic order is undecided, since the lowest states are too close to rank with confidence.", "It has no gap, as the valence and conduction bands overlap, by at least 0.18 eV. DFT can miss strong correlation in the 5f bands of neptunium, so the real states at the Fermi level may be quite different.", "With spin–orbit coupling it has no gap, as the valence and conduction bands overlap by at least 0.26 eV. Without it there is none, as they overlap by at least 0.18 eV. The two overlaps come from different k-points, so a change in them needn't all be the coupling's.", "Its bands, in r²SCAN, touch or overlap only slightly, and that functional can close a real gap."]}, "run_times": {"relaxation_and_ground_state": ["The learned potential PET-OMat, first guess at the structure, which DFT may not use (12 atoms): 7 s on 4 vCPUs (Intel Xeon).", "r²SCAN single point, 2 runs (12 atoms): 18 s (225 k-points, light settings) and 38 s (64 k-points, spin-polarised) on 4 vCPUs (AMD EPYC).", "r²SCAN single point, 18 runs (spin-polarised): from 24 s (12 atoms, 240 k-points, light settings) to 32 min (24 atoms, 120 k-points, light settings) on 16 vCPUs, summing to 74 min.", "r²SCAN single point (24 atoms, 320 k-points, spin-polarised): 32 min on 32 vCPUs (Intel Xeon).", "r²SCAN relaxation, with its SCF unconverged, 2 runs (spin-polarised): 2.8 min (12 atoms, 288 k-points, 1 step) and 5.7 min (24 atoms, 64 k-points) on 16 vCPUs (Intel Xeon).", "r²SCAN relaxation (12 atoms, 288 k-points, spin-polarised, 9 steps): 18 min on 16 vCPUs (Intel Xeon).", "r²SCAN relaxation (24 atoms, 64 k-points, spin-polarised, 8 steps): 22 min on 32 vCPUs (Intel Xeon).", "r²SCAN single point, with its SCF unconverged (24 atoms, 320 k-points, spin-polarised): 33 min on 16 vCPUs (Intel Xeon).", "r²SCAN single point with band energies, 2 runs (24 atoms, 320 k-points, spin-polarised): 3.2 min (bands at 12 k-points) and 4.3 min (bands at 180 k-points) on 16 vCPUs (Intel Xeon).", "r²SCAN single point with density of states (24 atoms, 60 k-points, 480-point k-mesh for the density of states, spin-polarised): 99 s on 16 vCPUs (Intel Xeon).", "r²SCAN+SOC single point with density of states (24 atoms, 60 k-points, 480-point k-mesh for the density of states): 26 min on 16 vCPUs (Intel Xeon).", "r²SCAN+SOC single point with band energies (24 atoms, 60 k-points, bands at 11 k-points): 13 min on 16 vCPUs (Intel Xeon).", "Together these used 77 vCPU-hours."]}}